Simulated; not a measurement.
{"case": "Ga in place of Si at the interface of NiSi(101) on Si(111)", "method": "The results below are calculated by density functional theory, and not measured. Each follows the name of its functional. The learned potential PET-MAD relaxed 276 starting structures. From its lowest and displacements of the best, r²SCAN in our DFT code (PAW, 500 eV, Gaussian smearing of 0.1 eV) relaxed 24 to 0.02 eV/Å on a shifted 3×3 k-mesh, and gave the listed sites' values on 6×6. The slab has a dipole correction. Its two ends are held, at the distance that PET-MAD's relaxation or else the clean cell gave, unless r²SCAN's stress across it was over 0.3 GPa and so reset that. HSE06, also in our DFT code, ran on the whole cell at r²SCAN's structures. Its value is its difference from r²SCAN on 4×4, added to r²SCAN's. Taking that on 3×3 instead moves the energies and shifts that are given by up to 0.02 eV. For 4 of HSE06's sites our DFT code warned that a state with a gap or unpaired electrons might lie lower, which wasn't pursued. Band edges are the bulk crystal's in the same functional, placed in the cell by the potential at its atoms. For the lower density, only each region's lowest site, and any undistorted rival of a distorted one, were relaxed again by r²SCAN in a wider cell, with spin where they had it and values on 3×3. The meshes leave a change of under about 0.03 eV between the densities unresolved. A site has spin only where a moment is given. Nothing has spin–orbit coupling.", "check_against_measurements": "This method failed its check against measurements: r²SCAN missed 14 segregation and partition energies at silicides and germanides by 0.46 eV (root mean square), against 0.28 eV for guessing zero, though nearly all of those rest on one study each and about half weren't at equilibrium. Its shifts at the lowest site missed 22 measured changes in the effective barrier, mostly at unknown densities of dopant, by 0.26 eV, against 0.29 eV for guessing no change, and had the right sign for only 11 of the 15 that were 0.1 eV or more. No measurement tested the segregation energy from the semiconductor's interior, which site is lowest, the barriers themselves, or any value in HSE06 or at the lower density.", "numerical_checks": "In 24 cases at contacts, r²SCAN single points in VASP came within 0.08 eV of our DFT code's for one segregation energy each and any shift, and a finer k-mesh moved those by up to 0.04 eV. A longer search found no lower site for that energy but for a form of Se in Si that only a dense sheet can take. A slab thinner by a fifth moved four dopants' energies at one contact by up to 0.07 eV from the semiconductor's interior and 0.13 eV from the metal's.", "limits": "This is one ordered interface at 0 K, with one dopant atom in each cell. It has no steps, dislocations, vacancies, clusters or second phases, which can dominate a real sample, and nothing tests whether so much of the dopant would dissolve.", "interface": "Calculated figures here are r²SCAN's, unless another method is named. NiSi (MnP type, space group Pnma, with a = 5.11, b = 3.35 and c = 5.57 Å before straining) is laid with its (101) face on Si(111), and its [1 0 −1] direction along the semiconductor's [1 0 −1]. The semiconductor has r²SCAN's own lattice, and the contact is strained to fit it, by +1.9% along that direction and −0.4% across it. That leaves it under a mean tension of 2.4 GPa, which a relaxed film lacks. That stress lowers a dopant's energy inside the contact by about 0.08 eV for each 5 Å³ that it adds, and does the opposite for one that shrinks the crystal. This orientation was picked because it fits a small cell, and needn't be the one in which a real film grows. The Si ends in a plane of 4 Si. The next plane has 4 Si, and the one over it 4 Ni and 2 Si. At the interface, 3 Si lie off the contact's own sites, and are counted with it. The bonds from the semiconductor to the contact, up to 1.2 times the sum of the covalent radii, are 4 Si–Si of 2.31 to 2.40 Å. The slab has 29 Å of the semiconductor under 15 Å of the contact. The contact's far face is held on the strained crystal's sites, and is bare. Hydrogen closes every bond of the semiconductor's far face. The learned potential PET-MAD searched over where each crystal ends and how the two lie, with single atoms of Ni and Si added or removed, and r²SCAN relaxed 10 of its lowest structures. The lowest of those was taken. Short anneals with that potential then found no lower arrangement of the same atoms. The search may have missed a lower structure, and kept only abrupt ones, so any mixing or further reaction of the two crystals is left out. The structure wasn't compared with a measured one.", "definitions": "The segregation energy is that of the cell with Ga on the lowest site found at the interface, less that with it on the lowest found in one side's interior, both in place of Si. It is negative where the dopant prefers the interface, which reaches from about 4.6 Å under the boundary to 3.5 Å over it. The boundary is the height at which Si, below, meets NiSi. The energies in sites count from that lowest site at the interface. Every cell is neutral and has one dopant, so in an interior too the dopants form a sheet. Its carriers can pass to the other side, 1 to 2 nm away, so that reference isn't a bulk crystal's at a set Fermi level. The shift is the doped cell's barrier for electrons less the clean cell's, from the electrostatic potential at the deep atoms of each side, so that it includes any band bending in the first 1 to 2 nm. The barrier for holes changes by as much the other way. A barrier lies between the Fermi level and a band edge of bulk Si, and is negative where the Fermi level is in that band. Ga was also tried in place of Ni or as an interstitial, with DFT only where the potential put that near the lowest. Sites that replace different atoms are compared at the chemical potentials that the crystals Si and NiSi set.", "warnings": ["Some of these results are doubtful; see the notes after them."], "dopant_density_in_1e14_per_cm2": 1.95, "segregation_energy_eV": {"from the interior of Si": {"r2SCAN": -0.98, "HSE06": -1.22}, "from the interior of NiSi": {"r2SCAN": -0.4, "HSE06": -0.39}}, "electron_barrier_shift_eV": {"r2SCAN": 0.11, "HSE06": 0.14}, "lowest_site_at_the_interface": {"relaxed_in": "r2SCAN", "place": "the first atomic layer of NiSi", "sort": "in place of Si", "height_over_the_boundary_A": 1.2, "neighbours": "3 Si at 2.40 to 2.61 Å and 3 Ni at 2.54 to 2.65 Å", "replaces_atom": 81}, "partition_energy_eV": {"inside NiSi less inside Si": {"r2SCAN": -0.58, "HSE06": -0.83}}, "barriers_eV": {"r2SCAN": {"clean": {"for electrons": 0.39, "for holes": 0.39}, "doped": {"for electrons": 0.5, "for holes": 0.28}}, "HSE06": {"clean": {"for electrons": 0.52, "for holes": 0.64}, "doped": {"for electrons": 0.66, "for holes": 0.5}}}, "at_a_lower_density_in_r2SCAN": {"dopant_density_in_1e14_per_cm2": 0.97, "segregation_energy_eV": {"from the interior of Si": -0.99, "from the interior of NiSi": -0.43}, "electron_barrier_shift_eV": 0.06, "neighbours_at_the_interface": "3 Si at 2.40 to 2.61 Å and 3 Ni at 2.54 to 2.66 Å"}, "sites": [{"relaxed_in": "r2SCAN", "place": "the interior of Si", "sort": "in place of Si", "height_over_the_boundary_A": -14.5, "neighbours": "4 Si at 2.37 to 2.40 Å", "replaces_atom": 36, "counts_as_the_interface": false, "energy_eV": {"r2SCAN": 0.98, "HSE06": 1.22}, "raises_the_upper_ends_levels_against_the_lowers_by_eV": {"r2SCAN": -0.46}}, {"relaxed_in": "r2SCAN", "place": "the sixth atomic layer of Si", "sort": "in place of Si", "height_over_the_boundary_A": -8.2, "neighbours": "4 Si at 2.38 to 2.40 Å", "replaces_atom": 58, "counts_as_the_interface": false, "energy_eV": {"r2SCAN": 0.94}, "raises_the_upper_ends_levels_against_the_lowers_by_eV": {"r2SCAN": -0.41}}, {"relaxed_in": "r2SCAN", "place": "the third atomic layer of Si", "sort": "in place of Si", "height_over_the_boundary_A": -4.2, "neighbours": "4 Si at 2.39 to 2.43 Å", "replaces_atom": 79, "counts_as_the_interface": true, "energy_eV": {"r2SCAN": 0.76, "HSE06": 0.93}, "electron_barrier_shift_eV": {"r2SCAN": 0.38, "HSE06": 0.59}}, {"relaxed_in": "r2SCAN", "place": "the first atomic layer of Si", "sort": "in place of Si", "height_over_the_boundary_A": -1.1, "neighbours": "4 Si at 2.37 to 2.39 Å", "replaces_atom": 114, "counts_as_the_interface": true, "energy_eV": {"r2SCAN": 0.6}, "electron_barrier_shift_eV": {"r2SCAN": 0.36}}, {"relaxed_in": "r2SCAN", "place": "the first atomic layer of NiSi", "sort": "in place of Si", "height_over_the_boundary_A": 0.8, "neighbours": "1 Ni at 2.26 Å and 2 Si at 2.34 to 2.44 Å", "replaces_atom": 86, "counts_as_the_interface": true, "energy_eV": {"r2SCAN": 0.17}, "electron_barrier_shift_eV": {"r2SCAN": 0.18}}, {"relaxed_in": "r2SCAN", "place": "the first atomic layer of NiSi", "sort": "in place of Si", "height_over_the_boundary_A": 1.1, "neighbours": "3 Si at 2.38 to 2.47 Å and 3 Ni at 2.56 to 2.72 Å", "replaces_atom": 72, "counts_as_the_interface": true, "energy_eV": {"r2SCAN": 0.03, "HSE06": 0.03}, "electron_barrier_shift_eV": {"r2SCAN": 0.14, "HSE06": 0.17}}, {"relaxed_in": "r2SCAN", "place": "the first atomic layer of NiSi", "sort": "in place of Si", "height_over_the_boundary_A": 1.2, "neighbours": "3 Si at 2.40 to 2.61 Å and 3 Ni at 2.54 to 2.65 Å", "replaces_atom": 81, "counts_as_the_interface": true, "energy_eV": {"r2SCAN": 0.0, "HSE06": 0.0}, "electron_barrier_shift_eV": {"r2SCAN": 0.11, "HSE06": 0.14}}, {"relaxed_in": "r2SCAN", "place": "the second atomic layer of NiSi", "sort": "in place of Si", "height_over_the_boundary_A": 2.5, "neighbours": "4 Ni at 2.31 to 2.59 Å and 1 Si at 2.41 Å", "replaces_atom": 106, "counts_as_the_interface": true, "energy_eV": {"r2SCAN": 0.2}, "electron_barrier_shift_eV": {"r2SCAN": 0.01}}, {"relaxed_in": "r2SCAN", "place": "the interior of NiSi", "sort": "in place of Si", "height_over_the_boundary_A": 7.8, "neighbours": "6 Ni at 2.35 to 2.51 Å", "replaces_atom": 99, "counts_as_the_interface": false, "energy_eV": {"r2SCAN": 0.41}}, {"relaxed_in": "r2SCAN", "place": "the interior of NiSi", "sort": "in place of Si", "height_over_the_boundary_A": 8.4, "neighbours": "6 Ni at 2.37 to 2.51 Å and 2 Si at 2.68 Å", "replaces_atom": 117, "counts_as_the_interface": false, "energy_eV": {"r2SCAN": 0.4, "HSE06": 0.39}}], "change_in_an_electrons_potential_energy": {"about": "In r²SCAN, with the dopant on that lowest site: the median over the other atoms in slices of 4 Å, against the deep atoms of Si.", "height_over_the_boundary_A": [-30, -27, -23, -18, -14, -10, -6, -2, 2, 6, 10, 14, 16], "eV": [0.0, 0.0, 0.0, 0.0, 0.0, 0.0, 0.01, -0.01, -0.05, -0.1, -0.11, -0.11, -0.11]}, "structures": {"about": "Cartesian positions in Å, both relaxed in r²SCAN. The doped one has the lowest site at the interface, and began from PET-MAD's relaxed structure. Atoms count from 1.", "cell": [[0.0, 6.6678, 0.0], [-7.6993, 0.0, 0.0], [0.0, 0.0, 60.8106]], "boundary_z": 38.18, "held_atoms": [1, 2, 8, 9, 15, 16, 22, 23, 29, 30, 31, 32, 126, 127, 128, 129, 130, 131, 132, 133, 145, 146, 147, 148, 149, 150, 151, 152], "clean": ["Si -5.764 3.333 7.995", "Si -3.839 4.444 8.755", "Si -3.841 4.445 11.110", "Si -1.916 5.556 11.897", "Si -1.918 5.556 14.254", "Si -7.692 6.667 15.041", "Si -7.694 6.668 17.399", "Si -7.689 6.666 7.995", "Si -5.764 1.110 8.755", "Si -5.766 1.111 11.110", "Si -3.841 2.222 11.897", "Si -3.843 2.222 14.254", "Si -1.918 3.333 15.040", "Si -1.919 3.334 17.398", "Si -1.914 3.333 7.995", "Si -7.689 4.444 8.755", "Si -7.691 4.445 11.110", "Si -5.766 5.556 11.897", "Si -5.767 5.556 14.254", "Si -3.843 6.667 15.041", "Si -3.844 6.668 17.399", "Si -3.839 6.666 7.995", "Si -1.914 1.110 8.755", "Si -1.916 1.111 11.110", "Si -7.691 2.222 11.897", "Si -7.692 2.222 14.254", "Si -5.768 3.333 15.040", "Si -5.769 3.334 17.398", "H -5.764 3.333 6.500", "H -7.689 6.666 6.500", "H -1.914 3.333 6.500", "H -3.839 6.666 6.500", "Si -5.769 1.111 18.185", "Si -5.771 1.112 20.543", "Si -3.846 2.223 21.330", "Si -3.848 2.224 23.688", "Si -1.924 3.335 24.477", "Si -1.927 3.335 26.836", "Si -7.701 4.447 27.620", "Si -7.705 4.447 29.979", "Si -5.787 5.563 30.772", "Si -7.694 4.445 18.184", "Si -7.695 4.445 20.542", "Si -5.770 5.556 21.327", "Si -5.771 5.556 23.684", "Si -3.848 6.668 24.470", "Si -3.850 6.668 26.827", "Si -1.921 1.106 27.607", "Si -1.919 1.102 29.961", "Si -7.706 2.220 30.753", "Si -1.919 1.111 18.186", "Si -1.921 1.112 20.544", "Si -7.696 2.223 21.331", "Si -7.697 2.224 23.690", "Si -5.772 3.335 24.477", "Si -5.774 3.337 26.837", "Si -3.850 4.451 27.625", "Si -3.853 4.455 29.987", "Si -1.925 5.557 30.784", "Si -3.844 4.445 18.184", "Si -3.845 4.445 20.541", "Si -1.921 5.556 21.329", "Si -1.922 5.557 23.686", "Si -7.695 6.667 24.469", "Si -7.695 6.666 26.825", "Si -5.773 1.112 27.617", "Si -5.773 1.114 29.975", "Si -3.835 2.222 30.738", "Si -5.798 5.563 33.134", "Si -3.870 0.010 33.894", "Si -3.900 0.019 36.244", "Si -2.466 1.166 39.442", "Si -7.708 2.221 33.108", "Si -5.756 3.308 33.832", "Si -5.720 3.309 36.163", "Si -3.847 4.466 37.010", "Si -4.459 4.518 39.267", "Si -1.931 5.559 33.153", "Si -0.018 0.022 33.955", "Si -0.022 0.046 36.338", "Si -5.736 1.171 39.537", "Si -3.822 2.220 33.085", "Si -1.918 3.331 33.937", "Si -1.917 3.329 36.315", "Si -7.625 4.435 36.931", "Si -6.796 4.504 39.088", "Ni -0.251 4.511 40.892", "Ni -4.119 6.390 40.586", "Ni -2.935 6.154 42.953", "Ni -6.649 4.504 42.990", "Si -1.287 4.507 42.937", "Si -6.411 6.209 41.332", "Si -1.841 6.068 40.905", "Si -4.433 4.504 42.044", "Ni -4.482 4.506 44.382", "Ni -0.663 6.203 44.421", "Si -2.921 6.168 45.222", "Si -6.087 6.167 44.586", "Si -0.969 4.506 45.960", "Ni -0.275 1.161 40.704", "Ni -4.120 2.625 40.572", "Ni -2.932 2.857 42.950", "Ni -6.735 1.175 43.041", "Si -1.319 1.171 42.796", "Si -6.422 2.802 41.316", "Si -1.830 2.938 40.898", "Si -4.513 1.179 42.290", "Ni -4.459 1.173 44.488", "Ni -0.663 2.810 44.419", "Si -2.919 2.846 45.221", "Si -6.087 2.845 44.589", "Si -0.984 1.173 45.986", "Si -5.783 1.142 37.133", "Si -2.011 1.109 37.122", "Ni -7.106 6.168 46.731", "Ni -3.223 4.506 46.779", "Si -5.490 4.506 46.557", "Ni -0.964 4.506 48.223", "Ni -4.854 6.166 48.154", "Ni -3.620 6.172 50.486", "Ni -7.413 4.506 50.539", "Si -1.994 4.506 50.356", "Si -7.100 6.171 48.990", "Si -2.577 6.169 48.375", "Si -5.177 4.506 49.728", "Ni -5.131 4.506 51.980", "Ni -1.325 6.173 51.924", "Ni -0.077 6.173 54.255", "Ni -3.883 4.506 54.311", "Si -6.162 4.506 54.104", "Si -3.571 6.173 52.748", "Si -6.744 6.173 52.130", "Si -1.636 4.506 53.486", "Ni -7.107 2.845 46.732", "Ni -3.230 1.173 46.799", "Si -5.508 1.172 46.588", "Ni -0.968 1.173 48.227", "Ni -4.854 2.846 48.154", "Ni -3.620 2.840 50.486", "Ni -7.413 1.172 50.532", "Si -1.996 1.172 50.365", "Si -7.100 2.842 48.990", "Si -2.577 2.843 48.376", "Si -5.171 1.172 49.724", "Ni -5.131 1.172 51.980", "Ni -1.325 2.839 51.924", "Ni -0.077 2.839 54.255", "Ni -3.883 1.172 54.311", "Si -6.162 1.172 54.104", "Si -3.571 2.839 52.748", "Si -6.744 2.839 52.130", "Si -1.636 1.172 53.486"], "doped": ["Si -5.764 3.333 7.932", "Si -3.839 4.444 8.692", "Si -3.842 4.444 11.047", "Si -1.918 5.555 11.834", "Si -1.920 5.554 14.190", "Si -7.695 6.665 14.977", "Si -7.698 6.665 17.334", "Si -7.689 6.666 7.932", "Si -5.764 1.110 8.691", "Si -5.767 1.110 11.046", "Si -3.842 2.221 11.833", "Si -3.845 2.220 14.190", "Si -1.920 3.331 14.976", "Si -1.923 3.331 17.333", "Si -1.914 3.333 7.932", "Si -7.689 4.444 8.692", "Si -7.692 4.444 11.047", "Si -5.767 5.555 11.833", "Si -5.770 5.554 14.190", "Si -3.845 6.665 14.977", "Si -3.848 6.665 17.334", "Si -3.839 6.666 7.932", "Si -1.914 1.110 8.691", "Si -1.917 1.110 11.046", "Si -7.692 2.221 11.833", "Si -7.694 2.220 14.190", "Si -5.770 3.331 14.976", "Si -5.773 3.331 17.334", "H -5.764 3.333 6.437", "H -7.689 6.666 6.437", "H -1.914 3.333 6.437", "H -3.839 6.666 6.437", "Si -5.773 1.108 18.120", "Si -5.776 1.109 20.478", "Si -3.851 2.220 21.264", "Si -3.854 2.220 23.622", "Si -1.931 3.330 24.411", "Si -1.934 3.330 26.769", "Si -7.708 4.441 27.552", "Si -7.712 4.440 29.910", "Si -5.796 5.562 30.701", "Si -7.698 4.442 18.120", "Si -7.700 4.442 20.477", "Si -5.776 5.553 21.262", "Si -5.778 5.552 23.618", "Si -3.855 6.664 24.406", "Si -3.857 6.664 26.763", "Si -1.929 1.102 27.543", "Si -1.928 1.097 29.897", "Si -7.716 2.215 30.693", "Si -1.923 1.108 18.121", "Si -1.926 1.108 20.478", "Si -7.701 2.220 21.265", "Si -7.704 2.220 23.624", "Si -5.778 3.331 24.409", "Si -5.781 3.332 26.767", "Si -3.859 4.445 27.557", "Si -3.864 4.448 29.918", "Si -1.933 5.547 30.708", "Si -3.848 4.442 18.119", "Si -3.850 4.442 20.477", "Si -1.926 5.553 21.264", "Si -1.928 5.553 23.622", "Si -7.702 6.663 24.405", "Si -7.702 6.662 26.761", "Si -5.781 1.109 27.552", "Si -5.782 1.113 29.910", "Si -3.843 2.218 30.677", "Si -5.809 5.566 33.060", "Si -3.869 -0.002 33.820", "Si -3.900 0.007 36.166", "Si -2.514 1.163 39.430", "Si -7.720 2.214 33.051", "Si -5.767 3.317 33.757", "Si -5.732 3.320 36.081", "Si -3.866 4.463 36.968", "Si -4.469 4.520 39.241", "Si -1.940 5.544 33.072", "Si -0.040 0.008 33.885", "Si -0.049 0.036 36.266", "Ga -5.741 1.176 39.376", "Si -3.832 2.215 33.027", "Si -1.929 3.325 33.885", "Si -1.932 3.325 36.273", "Si -7.635 4.428 36.889", "Si -6.815 4.492 39.065", "Ni -0.245 4.519 40.892", "Ni -4.092 6.356 40.609", "Ni -2.931 6.154 42.968", "Ni -6.641 4.495 42.980", "Si -1.284 4.508 42.931", "Si -6.397 6.223 41.320", "Si -1.846 6.062 40.909", "Si -4.419 4.503 42.054", "Ni -4.482 4.505 44.386", "Ni -0.663 6.198 44.424", "Si -2.922 6.167 45.228", "Si -6.086 6.167 44.578", "Si -0.970 4.506 45.967", "Ni -0.319 1.148 40.723", "Ni -4.085 2.666 40.598", "Ni -2.924 2.856 42.962", "Ni -6.737 1.182 43.038", "Si -1.325 1.170 42.812", "Si -6.420 2.784 41.286", "Si -1.821 2.939 40.896", "Si -4.509 1.182 42.268", "Ni -4.458 1.172 44.480", "Ni -0.662 2.816 44.419", "Si -2.920 2.846 45.224", "Si -6.083 2.843 44.589", "Si -0.984 1.173 45.987", "Si -5.796 1.139 36.973", "Si -2.030 1.103 37.091", "Ni -7.104 6.170 46.732", "Ni -3.225 4.506 46.784", "Si -5.490 4.506 46.558", "Ni -0.961 4.506 48.228", "Ni -4.854 6.168 48.155", "Ni -3.621 6.172 50.486", "Ni -7.413 4.506 50.540", "Si -1.994 4.506 50.358", "Si -7.099 6.172 48.991", "Si -2.576 6.168 48.378", "Si -5.177 4.506 49.729", "Ni -5.131 4.506 51.980", "Ni -1.325 6.173 51.924", "Ni -0.077 6.173 54.255", "Ni -3.883 4.506 54.311", "Si -6.162 4.506 54.104", "Si -3.571 6.173 52.748", "Si -6.744 6.173 52.130", "Si -1.636 4.506 53.486", "Ni -7.105 2.842 46.734", "Ni -3.227 1.173 46.802", "Si -5.504 1.171 46.580", "Ni -0.967 1.173 48.230", "Ni -4.855 2.844 48.156", "Ni -3.621 2.840 50.487", "Ni -7.415 1.172 50.535", "Si -1.997 1.172 50.368", "Si -7.099 2.840 48.993", "Si -2.577 2.845 48.378", "Si -5.173 1.172 49.727", "Ni -5.131 1.172 51.980", "Ni -1.325 2.839 51.924", "Ni -0.077 2.839 54.255", "Ni -3.883 1.172 54.311", "Si -6.162 1.172 54.104", "Si -3.571 2.839 52.748", "Si -6.744 2.839 52.130", "Si -1.636 1.172 53.486"]}, "notes_on_the_results": {"warnings": ["On some of the other sites r²SCAN's Fermi level reaches a band edge, which limits their shifts."]}, "run_times": ["r²SCAN relaxation in our DFT code, 29 runs (152 to 304 atoms): 160 to 535 s each on 16 vCPUs (AMD EPYC, Intel Xeon).", "search of the dopant's sites with the learned potential PET-MAD (152 atoms): 695 s on 16 vCPUs (AMD EPYC).", "r²SCAN single point in our DFT code, 31 runs (2 to 304 atoms): 3 to 672 s each on 16 vCPUs (AMD EPYC).", "HSE06 single point in our DFT code, 12 runs (152 atoms): 250 to 498 s each on 32 vCPUs (AMD EPYC).", "r²SCAN band edges of a bulk crystal in our DFT code, 2 runs (2 atoms): 5 s each on 16 vCPUs (AMD EPYC).", "HSE06 band edges of a bulk crystal in our DFT code (2 atoms): 7 s on 16 vCPUs (AMD EPYC)."]}